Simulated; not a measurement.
{"step": "CH3CH2OH* → CH3CH2O* + H*", "covered_by": "Cl*, 8 in the cell, or 7.8 a nm²", "face": "Ir(111)", "about": "Part of a network of reactions for the thermal atomic layer deposition of Ir on itself. The slab was cut from the crystal at rev-vdW-DF2's lattice (a = 3.859 Å), and is 11.1 Å thick, with its lowest 67% of atoms held. In rev-vdW-DF2's tests of this slab with Cl, CO and an adatom, a finer k-mesh than the energies' moved an energy of adsorption by up to 0.02 eV (1.0%), a wider cell (where the site was the same) by 0.05 eV (2.3%), and more held layers by 0.06 eV (2.9%), where the percentages are of those energies' mean size.", "method": "Plane-wave PAW DFT in our DFT code. rev-vdW-DF2 made the structures and vibrations, from starts that learned potentials proposed, and r²SCAN+rVV10, optB88-vdW and RPBE are single points on those structures. optB88-vdW is close kin to rev-vdW-DF2, so their agreement shows little. RPBE has no dispersion, so it binds large fragments too weakly, to the slab and to each other. A star marks what is adsorbed. Energies are electronic, with no zero-point energy unless they say so. PET-MAD ran with D3 dispersion. The slab is Ir96, with its lowest 64 atoms held, in a cell of 1.03 nm² by 30 Å, with a dipole correction. Its k-mesh is 2×2 shifted for structures and 3×3 shifted for energies, which are extrapolated from a Gaussian smearing of 0.2 eV. Each energy had a search for lower electronic states. rev-vdW-DF2's also tested for a magnet, and the other methods have spin only where it found one. In a bond or a structure the slab's atoms are marked (s) and the layer's (l), and z is from the slab's highest atom under the layer alone. Atoms count as bonded within 1.22 times the sum of their covalent radii plus 0.1 Å, and hollows of different stacking aren't told apart. Wavenumbers are with the slab held still, so by the reduced mass the stretch of a bond to one of its atoms is too low, by up to about half where that atom is much the lighter. The layer is held still too, so the stretch of a heavy atom's bond to one of its light atoms can be several times too low. The layer's copies are spectators, and whatever the equation names is added to them. Every structure has that same count, which stay whole on the slab but are arranged anew, and its energy is taken against the layer alone, as its own search arranged it, which needn't be the lowest way. What is added can squeeze the spectators into the rest of a small cell, which can cost more than on a wide face at this coverage. Only a metal atom that is added, bare or in a complex, may bond to spectators, and not if one of its ligands is their like. Any other bond to one counts as another species, and so as another step. Whether such a layer would form, or last at a process's temperature, isn't tested here. Each reactant and product is at its lowest found, in a cell of its own with the whole layer.", "the_layer_alone_in_rev-vdW-DF2": {"copies_by_their_bonds": {"Cl to 1 Ir": 4, "Cl to 3 Ir": 4}}, "search": "The learned potential PET-MAD began 18 scans and 40 guesses with the bonds half made, tried tops in 64 further arrangements of the spectators, and refined the lowest. DFT tried 3 of its lowest paths, and a lower one may exist. Moves between sites, of the spectators too, are taken to be faster than the step.", "known_errors": ["Against 15 barriers of small molecules on Ru, Rh, Ir and NiAl, derived from measurements (three are those of functionals that match molecular beams, one of them RPBE), the mean absolute error was 0.41 eV (46% of the mean size) in rev-vdW-DF2, 0.50 (55%) in r²SCAN+rVV10, 0.35 (39%) in optB88-vdW and 0.16 (18%) in RPBE. On average rev-vdW-DF2 put the 7 from the gas 0.56 eV (77%) too low, the 5 splittings on the surface 0.29 eV (31%) too low and the 3 recombinations 0.28 eV (22%) too high. In rev-vdW-DF2, 29 differences between them of over 0.2 eV (0.87 on average) were 58% off, and 86% had the right sign. So rev-vdW-DF2 missed our pass mark (0.2 eV and 25%, with differences under 50% off and 85% right in sign). RPBE met it. Trends between faces are barely tested. No measured case had a halogen, a precursor or a large ligand, or was on Mo or a silicide.", "That check is of clean faces. Among spectators only two values were checked, water's binding among O on Ru and CO's barrier to burning among O on Rh (with 0.44 of a layer, against the measured 0.5), and the mean absolute error was 0.18 eV (20% of the mean size) in rev-vdW-DF2, 0.33 (37%) in r²SCAN+rVV10, 0.18 (21%) in optB88-vdW and 0.27 (30%) in RPBE. These are too few for a pass.", "A lower arrangement may exist. A fragment that is no step's reactant has seldom had such a start.", "Of 161 random states and tops on covered faces, a search twice as long from another seed found one lower by over 0.1 eV for 29 (18%), by 1.12 eV at most, and only a higher one for 25. It found one for 1 of the 2 that had none.", "In 14 random cases with no spin in the narrower cells, VASP's r²SCAN+rVV10 gave the saddles' heights over their two ends within 0.008 eV of this program's on average (1.0% of their mean size), and 0.04 eV at worst."], "outcome": "The top is a saddle that was converged on DFT's forces, with a negative curvature along its mode. DFT relaxations from its two sides gave the structures before and after it. Those could stop at 0.05 eV/Å, so either may be a shelf and no true minimum.", "top_above_the_reactants_eV": {"covered": {"rev-vdW-DF2": 1.36, "r²SCAN+rVV10": 1.52, "optB88-vdW": 1.4, "RPBE": 1.45, "range": "0.16 eV, 11% of their mean size (0.16 eV without RPBE)"}, "clean": {"rev-vdW-DF2": 0.71, "r²SCAN+rVV10": 0.77, "optB88-vdW": 0.75, "RPBE": 0.74}}, "top_above_the_free_molecule_eV": {"covered": {"rev-vdW-DF2": 0.67, "r²SCAN+rVV10": 0.6, "optB88-vdW": 0.6, "RPBE": 1.89, "range": "1.29 eV, 137% of their mean size (0.07 eV without RPBE)", "signs": "agree"}, "clean": {"rev-vdW-DF2": -0.08, "r²SCAN+rVV10": -0.23, "optB88-vdW": -0.08, "RPBE": 0.78}}, "top_above_the_products_eV": {"covered": {"rev-vdW-DF2": 0.4, "r²SCAN+rVV10": 0.41, "optB88-vdW": 0.46, "RPBE": 0.42, "range": "0.06 eV, 14% of their mean size (0.06 eV without RPBE)"}, "clean": {"rev-vdW-DF2": 0.61, "r²SCAN+rVV10": 0.75, "optB88-vdW": 0.64, "RPBE": 0.44}}, "reaction_energy_eV": {"covered": {"rev-vdW-DF2": 0.96, "r²SCAN+rVV10": 1.11, "optB88-vdW": 0.94, "RPBE": 1.04, "range": "0.17 eV, 17% of their mean size (0.17 eV without RPBE)", "signs": "agree"}, "clean": {"rev-vdW-DF2": 0.1, "r²SCAN+rVV10": 0.02, "optB88-vdW": 0.11, "RPBE": 0.3}}, "rise_of_the_top_from_the_clean_face_eV": {"rev-vdW-DF2": 0.75, "r²SCAN+rVV10": 0.83, "optB88-vdW": 0.67, "RPBE": 1.11, "range": "0.44 eV, 52% of their mean size (0.16 eV without RPBE)", "signs": "agree"}, "rates": {"about": "By transition-state theory, at kT/h over the highest in free energy of the top and the two sides, with no tunnelling, diffusion or count of equivalent paths. Where two fragments meet, a constant is per site, and is to be multiplied by both coverages. The adsorbate's atoms vibrate harmonically on a rigid slab, with imaginary modes and those under 50 cm⁻¹ raised to that, which understates the entropy of what is loosely bound. They leave out the layer's own vibrations and the entropy of its arrangements.", "°C": [200, 300, 400], "forward": {"rev-vdW-DF2_zero_point_change_to_the_top_eV": -0.17, "rev-vdW-DF2_prefactor_over_the_top_at_300_°C_per_s": "2.9e+12", "log10_rate_constant_per_s": {"rev-vdW-DF2": [-0.3, 2.0, 3.6], "r²SCAN+rVV10": [-2.0, 0.6, 2.4], "optB88-vdW": [-0.7, 1.6, 3.3], "RPBE": [-1.3, 1.1, 2.9], "range": [1.7, 1.4, 1.2], "range_without_RPBE": [1.7, 1.4, 1.2]}}, "backward": {"rev-vdW-DF2_zero_point_change_to_the_top_eV": -0.05, "rev-vdW-DF2_prefactor_over_the_top_at_300_°C_per_s": "5.7e+12", "log10_rate_constant_per_s": {"rev-vdW-DF2": [9.0, 9.7, 10.1], "r²SCAN+rVV10": [8.9, 9.6, 10.1], "optB88-vdW": [8.3, 9.1, 9.7], "RPBE": [8.8, 9.5, 10.0], "range": [0.7, 0.6, 0.4], "range_without_RPBE": [0.7, 0.6, 0.4]}}, "from_the_gas": {"about": "Of an ideal gas that is trapped at every collision, and then either leaves or takes this step, on 15 sites a nm². It assumes a free way to where the path begins, which may be a ready hole in the layer, so the real chance may be orders of magnitude lower.", "collisions_per_site_and_s_at_10_Pa": [12000.0, 11000.0, 10000.0], "log10_chance_per_collision_if_the_way_in_is_free": {"rev-vdW-DF2": [-10.9, -9.7, -8.9], "r²SCAN+rVV10": [-10.1, -9.1, -8.3], "optB88-vdW": [-10.1, -9.0, -8.3], "RPBE": [-23.8, -20.4, -17.9], "range": [13.7, 11.4, 9.6], "range_without_RPBE": [0.8, 0.7, 0.6]}}}, "in_rev-vdW-DF2": {"apart": {"CH3CH2OH*": "O to 1 Ir", "CH3CH2O*": "O to 1 Ir", "H*": "H to 1 Ir"}, "along_the_path": {"before": {"eV_against_the_top_on_the_structures_mesh": -1.36, "parting_O8–H9_Å": 1.0, "bonded": "O to 1 Ir"}, "top": {"eV_against_the_top_on_the_structures_mesh": 0.0, "parting_O8–H9_Å": 1.6, "bonded": "O to 1 Ir; H to 1 Ir"}, "after": {"eV_against_the_top_on_the_structures_mesh": -0.09, "parting_O8–H9_Å": 2.23, "bonded": "O to 1 Ir; H to 2 Ir"}}, "at_the_top": {"bonds_to_the_slab_Å": {"O8–Ir(s)": [2.02], "H9–Ir(s)": [1.66]}, "own_bonds_Å": {"C1–H2": 1.1, "C1–H3": 1.1, "C1–H4": 1.1, "C1–C5": 1.52, "C5–H6": 1.1, "C5–H7": 1.1, "C5–O8": 1.43}, "bader_charge_e": -0.14, "bader_charges_e": {"C1": 0.03, "H2": 0.02, "H3": 0.01, "H4": 0.0, "C5": 0.47, "H6": 0.03, "H7": 0.01, "O8": -0.9, "H9": 0.17}, "work_function_eV": {"the_layer_alone": 6.01, "with_it": 5.59}, "wavenumbers_cm-1": "222i 63 101 126 213 245 249 502 589 749 783 876 987 1070 1102 1236 1299 1337 1348 1411 1422 1446 2904 2949 2972 3019 3033", "to_the_nearest_spectators_Å": ["H7–Cl(l) 2.51", "H6–Cl(l) 2.60", "H9–Cl(l) 2.60"], "structure_Å": "C1 0.00 0.00 4.40; H2 0.86 -0.68 4.46; H3 -0.92 -0.58 4.53; H4 0.07 0.74 5.21; C5 0.00 0.73 3.07; H6 0.94 1.28 2.92; H7 -0.83 1.45 3.01; O8 -0.15 -0.25 2.04; H9 -1.62 -0.23 1.41; Ir(s) 0.08 -0.09 0.04; Ir(s) -2.65 -0.11 0.11; Cl(l) -2.00 3.43 2.00; Cl(l) 1.96 3.48 1.98; Cl(l) -4.14 -0.04 2.03"}}, "notes": ["In RPBE the reactant lies above the free molecule at this structure, so barriers and rates from that state mean little there."], "run_times": ["a search for a fragment's layers with the learned potential PET-MAD (112 atoms): 2,053 s on 16 vCPUs (AMD EPYC).", "anneals by molecular dynamics, and relaxations with a learned potential, and not DFT (104 atoms): 101 s on one shared H100.", "relaxations with a learned potential, and not DFT (104 atoms): 1 s on one shared H100.", "rev-vdW-DF2 relaxation of a slab in our DFT code, 5 runs (104 atoms): 65 to 640 s each on 16 vCPUs (AMD EPYC, Intel Xeon).", "rev-vdW-DF2 single point on a slab in our DFT code, with a search for lower electronic states, 4 runs (104 to 113 atoms): 75 to 780 s each on 16 vCPUs (AMD EPYC).", "a search for a fragment's poses with the learned potential PET-MAD (105 atoms): 680 s on 16 vCPUs (AMD EPYC).", "a search for a step's saddles with the learned potential PET-MAD, 2 runs (105 to 113 atoms): 689 to 2,587 s each on 16 vCPUs (AMD EPYC, Intel Xeon).", "a search for a fragment's poses among spectators with the learned potential PET-MAD (113 atoms): 666 s on 16 vCPUs (AMD EPYC).", "rev-vdW-DF2 search for a saddle and its ends in our DFT code, with the learned potential PET-MAD choosing the steps (113 atoms): 2,562 s on 16 vCPUs (Intel Xeon).", "r²SCAN+rVV10 single point on a slab in our DFT code, with a search for lower electronic states, 2 runs (104 to 113 atoms): 359 to 428 s each on 16 vCPUs (AMD EPYC).", "optB88-vdW single point on a slab in our DFT code, with a search for lower electronic states, 2 runs (104 to 113 atoms): 101 to 104 s each on 16 vCPUs (AMD EPYC).", "RPBE single point on a slab in our DFT code, with a search for lower electronic states, 2 runs (104 to 113 atoms): 64 to 96 s each on 16 vCPUs (AMD EPYC).", "rev-vdW-DF2 force constants of an adsorbate by finite differences in our DFT code, 2 runs (113 atoms): 508 to 1,828 s each on 16 vCPUs (AMD EPYC, Intel Xeon)."]}